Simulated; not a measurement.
{"formula": "Ca2AgZn4Al3", "space_group": "P-4m2", "property": "optical response and colour of a metal", "method": {"name": "r²SCAN", "program": "dft", "known_error": "In our tests on 21 metals, its reflectance near 633 nm missed the measured one by 4 percentage points in the median, but by 19 to 28 in copper, TiN and AuAl₂, and in an earlier test by 38 in VN."}, "notes": ["The spectrum is that of independent particles, without local fields or spin–orbit coupling. The free electrons' damping isn't calculated, but taken as 0.1 eV. The transitions between bands are smeared by 0.1 eV, and their lifetimes, which would smooth peaks and dips, are left out.", "A reflectance is a flat surface's at normal incidence, and the colour is that of its mirror reflection in daylight. They and ε are means over polarisations. The film is free-standing and has that mean ε, and the sunlight is AM1.5G. The sphere is far smaller than the wavelength, and a value for a range is a mean over photon energy. The dip is the lowest clear local minimum from 390 to 750 nm, and its place is only rough.", "The lowest plasmon is taken as the first energy at which ε₁ rises through zero with an ε₂ under 2, or under 5 if that zero is sharp. The strongest peak of energy loss can lie far higher. Over 8 eV ε₁ often grazes zero, so the plasmon can be many eV wide, and another zero could have counted. Its energy hasn't been tested against measurement."], "structure": {"cell": {"a": 4.207, "c": 11.038}, "sites": [["Ca", "2g", 0, 0.5, 0.2512], ["Ag", "1a", 0, 0, 0], ["Zn", "1c", 0.5, 0.5, 0.5], ["Zn", "1d", 0, 0, 0.5], ["Zn", "2g", 0, 0.5, 0.859], ["Al", "1b", 0.5, 0.5, 0], ["Al", "2g", 0, 0.5, 0.6327]], "relaxed_in": "r²SCAN", "starting_structure": "a calculated one from the Alexandria database"}, "values": {"unscreened_plasma_energy_of_free_electrons_eV": 6.09, "least_unscreened_plasma_energy_over_polarisations_eV": 5.78, "polarisation_of_plasmon_and_onset": "none, as they are those of the mean ε", "lowest_plasmon_eV": 12.28, "interband_onset_eV": null, "reflectance_percent": {"450 nm": 54, "550 nm": 54, "633 nm": 69, "650 nm": 70}, "permittivity_at_633_nm": {"ε1": -11, "ε2": 13}, "dip_in_reflectance": {"wavelength_nm": 510, "reflectance_percent": 50}, "interband_ε2": {"0.5 eV": 62, "0.75 eV": 32, "1 eV": 26, "1.25 eV": 18, "1.5 eV": 16, "2 eV": 11, "3 eV": 12, "5 eV": 4.8}, "plasmonic_quality_−ε1/ε2_at_633_nm": 0.87, "colour_CIELAB": {"L*": 80, "a*": 9, "b*": 4, "C*": 10}, "sunlight_absorbed_by_an_opaque_piece_percent": 30, "daylight_through_a_10_nm_film_percent": 36, "width_of_hyperbolic_range_eV": 0.0, "absorption_of_a_small_sphere_in_water_um2_per_um3": {"400 to 700 nm": 21, "700 to 1350 nm": 4.3}, "mean_interband_ε2_from_800_to_2500_nm": 27}, "ground_state": {"method": "r²SCAN", "program": "dft", "energy_above_hull_meV_per_atom": 69, "magnetic_order": "none"}, "notes_on_the_results": {"notes": ["The free electrons' plasma energy is 6.09 eV (6.2 across c and 5.8 along c). With the transitions between bands, the lowest plasmon lies at 12.28 eV, where the mean ε₁ rises through zero and ε₂, with the free electrons' part, is 0.55.", "Up to 8 eV, the mean ε₂ of the transitions between bands has a local peak of 13 at 2.6 eV. It is already over 1 at 0.3 eV, the lowest energy that is looked at, so no onset is given. A clear window, in which it stays under 1 just above the plasmon, is looked for only where the plasmon lies under 5 eV.", "At 633 nm, depending on the polarisation, it reflects 68% across c and 71% along c, a contrast of 3 points.", "The absorption of a small sphere of it in water has no strong, clear peak between 0.5 and 5 eV, but rises to 108 μm² per μm³ by 5 eV. The sphere's plasmon needs ε₁ near −3.5 and a small ε₂.", "From 2.34 eV to 2.66 eV, ε₁ is negative for one polarisation and positive for another, and that is the widest of several such stretches. But to count as hyperbolic it has to be larger in size than ε₂ in both, and no such range is 0.05 eV wide. Within that stretch it comes nearest at 2.48 eV, where ε is −4.8 + 12i across c and 1.7 + 10i along c."]}, "run_times": {"this_property": ["r²SCAN single point with independent-particle optics (10 atoms, 300 k-points, 75-point k-mesh for the optics, 118 bands, k·p interpolation between the k-points): 1.8 min on 4 vCPUs (Intel Xeon)."]}}